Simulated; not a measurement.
{"property": "binding energies and charge levels of a defect pair", "host": "monoclinic HfO₂", "formula": "HfO2", "space_group": "P2_1/c", "defect": "N on a site of O next to Ta on a site of Hf", "symbol": "N_O–Ta_Hf", "method": "The defects' values and the gaps are calculated by DFT, and not measured. The main ones are the hybrid HSE06's, with PBE0's and r²SCAN's beside them where those were obtained. The program is the DFT code, a plane-wave PAW code, at 420 eV, with one mean-value k-point in each supercell. In every functional the cell is held at r²SCAN's lattice, and the host's sites and the distances between them are r²SCAN's. At each charge r²SCAN relaxed many starts in the small cell (sites, bonds made or broken, spins and random moves), and the best of those in the main cell. HSE06 then relaxed the best few at the charges that might be stable, with further starts where a carrier might settle on one atom. PBE0, whose gap is wider, relaxed HSE06's lowest states again. Charged cells have Kumagai and Oba's correction (Phys. Rev. B 89, 195205), by our own code, with the static permittivity. Band edges are the perfect crystal's in the same functional, a hybrid's from a coarse mesh plus r²SCAN's change to a fine one, and they aren't shifted to the measured gap. As a check of the size, r²SCAN's lowest structures were relaxed again in the large cell. There is no spin–orbit coupling, dispersion term or vibrational energy. Each run's spin is collinear and fixed. Open shells with no net spin were tried only on dangling bonds in a covalent crystal, or where some moments had turned over by themselves. Holes on separate anions were mostly tried only with parallel spins, so their net spin is undecided.", "known_error": "Against 60 measured levels of pairs, most of them in Si and none a deep one in an oxide, this method's HSE06 missed by 0.09 eV on average and by at most 0.42, so close levels or spins may be in the wrong order, and 14 of the 60 came out metastable or at or beyond a band's edge. Against 18 measured binding energies HSE06 missed by 0.21 eV on average and by at most 0.74, nearly always binding too strongly. Other functionals' values weren't checked against measurements. Levels in wide-gap oxides and nitrides are probably less sure, since they move with the share of exact exchange. The large cell moved about 95% of r²SCAN's levels and bindings by 0.09 eV or less, though it tends to move a layered host's further. Searching 61 defects again, with three times the random moves, found a lower state in HSE06 for 5 of them, by 0.2 to 0.5 eV, and at 7 of 183 stable charges.", "definitions": "The two parts are nearest neighbours of their kinds of site, except where an atom has left its site and joins them, and an interstitial lies beside its partner or on an atom beside it. A binding energy is the separate parts' energy less the pair's, so it's positive where they attract. At a fixed charge the parts share it in the cheapest way that their counted states allow, which may leave a hole (h⁺) or an electron (e⁻) to the crystal. At a given Fermi level each has its own stable charge, and electrons come and go at that level. A neutral defect is the lowest of its neutral state and its charged ones with their carriers given to the crystal, at the band's edge or self-trapped. Each charge has the lowest sites, shape and spin that were found for it, so a level may join states on unlike sites. Levels are thermodynamic. Stable charges, structures and unlabelled values are HSE06's. A level at or just beyond an edge is of a localised state, and may lie inside the real gap, above all where HSE06's is too narrow. Another functional's values are for the same charges, from its own valence band, and may lie outside its own gap. They're left out where no such state was obtained in it, or its lowest isn't counted. A state isn't counted if a carrier has over 30% of its weight spread on the far half of the atoms, so shallow, hydrogen-like levels are missing, and such a donor or acceptor shows as charged across the gap. Nor is one in which the host breaks down at an extreme charge, by joining its anions with more holes than the parts bring or by further atoms leaving their sites, though most that have a milder charge's shape do count, as do most pairs with v_O at +2. Such states weren't searched in full. A state's energy is its cell's less the perfect cell's, with its electrons exchanged at the valence band's top and no reservoir for its atoms. Its nearest atoms are in Å from its middle. An atom's moment is the spin in its share of the cell, which can be a neighbour's dangling bond's. A small v is a vacancy.", "notes_with_values_in_HSE06_unless_they_name_another_method": ["Some of these results are doubtful; see the notes after them."], "band_gap_eV": {"HSE06": 5.69, "PBE0": 6.45, "r2SCAN": 4.59}, "binding_energies": {"at_fixed_charge": [{"reaction": "N_O(+5) + Ta_Hf(+1) → N_O–Ta_Hf(+6)", "binding_eV": {"HSE06": -1.27, "PBE0": -1.28, "r2SCAN": -1.23, "r2SCAN_in_the_large_cell": -1.28}}, {"reaction": "N_O(+4) + Ta_Hf(+1) → N_O–Ta_Hf(+5)", "binding_eV": {"HSE06": -1.04, "PBE0": -1.04, "r2SCAN": -0.94, "r2SCAN_in_the_large_cell": -1.0}}, {"reaction": "N_O(+2) + Ta_Hf(+1) → N_O–Ta_Hf(+3)", "binding_eV": {"HSE06": -0.31, "PBE0": -0.31, "r2SCAN": -0.31, "r2SCAN_in_the_large_cell": -0.32}}, {"reaction": "N_O(-1) + Ta_Hf(+1) → N_O–Ta_Hf(0)", "binding_eV": {"HSE06": 0.6, "PBE0": 0.61, "r2SCAN": 0.59, "r2SCAN_in_the_large_cell": 0.6}}, {"reaction": "N_O(-1) + Ta_Hf(0) → N_O–Ta_Hf(-1)", "binding_eV": {"HSE06": 0.13, "PBE0": 0.13, "r2SCAN": 0.16, "r2SCAN_in_the_large_cell": 0.16}}, {"reaction": "N_O(-1) + Ta_Hf(-1) → N_O–Ta_Hf(-2)", "binding_eV": {"HSE06": -0.21, "PBE0": -0.21, "r2SCAN": -0.13, "r2SCAN_in_the_large_cell": -0.14}}], "by_fermi_level_in_HSE06": [{"fermi_level": "the host's own trapped hole's", "reaction": "N_O(+6) + Ta_Hf(+1) + e⁻ → N_O–Ta_Hf(+6)", "binding_eV": {"HSE06": -1.38}}, {"fermi_level": "mid-gap", "reaction": "N_O(-1) + Ta_Hf(+1) → N_O–Ta_Hf(0)", "binding_eV": {"HSE06": 0.6}}, {"fermi_level": "the conduction band's bottom", "reaction": "N_O(-1) + Ta_Hf(-1) → N_O–Ta_Hf(-2)", "binding_eV": {"HSE06": -0.21}}], "between_neutral_defects_in_HSE06": {"binding_eV": {"HSE06": 3.58}, "with_their_carriers_in_the_crystal": []}, "further_apart_in_r2SCAN": {"charge": 0, "about": "Some pairings beyond nearest neighbours, on the nearest pair's kinds of site, each relaxed once at its spin, with no search. A negative energy means that it's bound more strongly.", "pairings": [{"sites_apart_Å": 3.84, "energy_above_the_nearest_pair_eV": {"r2SCAN": 0.39}}, {"sites_apart_Å": 4.02, "energy_above_the_nearest_pair_eV": {"r2SCAN": 0.4}}, {"sites_apart_Å": 4.24, "energy_above_the_nearest_pair_eV": {"r2SCAN": 0.4}}, {"sites_apart_Å": 4.36, "energy_above_the_nearest_pair_eV": {"r2SCAN": 0.42}}, {"sites_apart_Å": 4.45, "energy_above_the_nearest_pair_eV": {"r2SCAN": 0.39}}, {"sites_apart_Å": 4.49, "energy_above_the_nearest_pair_eV": {"r2SCAN": 0.32}}, {"sites_apart_Å": 4.6, "energy_above_the_nearest_pair_eV": {"r2SCAN": 0.4}}, {"sites_apart_Å": 4.92, "energy_above_the_nearest_pair_eV": {"r2SCAN": 0.43}}]}}, "stable_charges_in_HSE06": [6, 5, 3, 0, -1, -2], "charge_transition_levels": [{"transition": "(+6/+5)", "above_valence_band_eV": {"HSE06": 0.3, "PBE0": 0.67, "r2SCAN": -0.44, "r2SCAN_in_the_large_cell": -0.42}, "below_conduction_band_in_HSE06_eV": 5.39}, {"transition": "(+5/+3)", "above_valence_band_eV": {"HSE06": 0.9, "PBE0": 1.28, "r2SCAN": 0.12, "r2SCAN_in_the_large_cell": 0.08}, "below_conduction_band_in_HSE06_eV": 4.79}, {"transition": "(+3/0)", "above_valence_band_eV": {"HSE06": 1.41, "PBE0": 1.79, "r2SCAN": 0.63, "r2SCAN_in_the_large_cell": 0.63}, "below_conduction_band_in_HSE06_eV": 4.28}, {"transition": "(0/-1)", "above_valence_band_eV": {"HSE06": 5.02, "PBE0": 5.42, "r2SCAN": 4.3, "r2SCAN_in_the_large_cell": 4.3}, "below_conduction_band_in_HSE06_eV": 0.66}, {"transition": "(-1/-2)", "above_valence_band_eV": {"HSE06": 5.52, "PBE0": 5.92, "r2SCAN": 4.62, "r2SCAN_in_the_large_cell": 4.64}, "below_conduction_band_in_HSE06_eV": 0.17}], "levels_of_metastable_charges_between": [{"transition": "(+5/+4)", "above_valence_band_eV": {"HSE06": 0.97, "r2SCAN": 0.29}, "below_conduction_band_in_HSE06_eV": 4.72}, {"transition": "(+4/+3)", "above_valence_band_eV": {"HSE06": 0.83, "r2SCAN": -0.06}, "below_conduction_band_in_HSE06_eV": 4.86}, {"transition": "(+3/+2)", "above_valence_band_eV": {"HSE06": 1.51, "r2SCAN": 0.79}, "below_conduction_band_in_HSE06_eV": 4.18}, {"transition": "(+2/+1)", "above_valence_band_eV": {"HSE06": 1.48, "r2SCAN": 0.54}, "below_conduction_band_in_HSE06_eV": 4.2}, {"transition": "(+1/0)", "above_valence_band_eV": {"HSE06": 1.24, "r2SCAN": 0.56}, "below_conduction_band_in_HSE06_eV": 4.45}], "parts_alone": {"N_O": {"stable_charges_in_HSE06": [6, 5, 4, 2, -1], "charge_transition_levels": [{"transition": "(+6/+5)", "above_valence_band_eV": {"HSE06": 0.22, "PBE0": 0.6, "r2SCAN": -0.72, "r2SCAN_in_the_large_cell": -0.7}, "below_conduction_band_in_HSE06_eV": 5.47}, {"transition": "(+5/+4)", "above_valence_band_eV": {"HSE06": 0.53, "PBE0": 0.91, "r2SCAN": -0.15, "r2SCAN_in_the_large_cell": -0.15}, "below_conduction_band_in_HSE06_eV": 5.15}, {"transition": "(+4/+2)", "above_valence_band_eV": {"HSE06": 1.26, "PBE0": 1.64, "r2SCAN": 0.43, "r2SCAN_in_the_large_cell": 0.42}, "below_conduction_band_in_HSE06_eV": 4.43}, {"transition": "(+2/-1)", "above_valence_band_eV": {"HSE06": 1.71, "PBE0": 2.1, "r2SCAN": 0.93, "r2SCAN_in_the_large_cell": 0.94}, "below_conduction_band_in_HSE06_eV": 3.97}], "levels_of_metastable_charges_between": [{"transition": "(+4/+3)", "above_valence_band_eV": {"HSE06": 1.31, "PBE0": 1.7, "r2SCAN": 0.51, "r2SCAN_in_the_large_cell": 0.51}, "below_conduction_band_in_HSE06_eV": 4.37}, {"transition": "(+3/+2)", "above_valence_band_eV": {"HSE06": 1.21, "PBE0": 1.58, "r2SCAN": 0.35, "r2SCAN_in_the_large_cell": 0.33}, "below_conduction_band_in_HSE06_eV": 4.48}, {"transition": "(+2/+1)", "above_valence_band_eV": {"HSE06": 1.81, "PBE0": 2.2, "r2SCAN": 1.09, "r2SCAN_in_the_large_cell": 1.09}, "below_conduction_band_in_HSE06_eV": 3.87}, {"transition": "(+1/0)", "above_valence_band_eV": {"HSE06": 1.75, "PBE0": 2.12, "r2SCAN": 0.8, "r2SCAN_in_the_large_cell": 0.82}, "below_conduction_band_in_HSE06_eV": 3.94}, {"transition": "(0/-1)", "above_valence_band_eV": {"HSE06": 1.58, "PBE0": 1.98, "r2SCAN": 0.89, "r2SCAN_in_the_large_cell": 0.9}, "below_conduction_band_in_HSE06_eV": 4.11}]}, "Ta_Hf": {"stable_charges_in_HSE06": [1, 0, -1], "charge_transition_levels": [{"transition": "(+1/0)", "above_valence_band_eV": {"HSE06": 4.55, "PBE0": 4.95, "r2SCAN": 3.86, "r2SCAN_in_the_large_cell": 3.86}, "below_conduction_band_in_HSE06_eV": 1.13}, {"transition": "(0/-1)", "above_valence_band_eV": {"HSE06": 5.18, "PBE0": 5.58, "r2SCAN": 4.34, "r2SCAN_in_the_large_cell": 4.34}, "below_conduction_band_in_HSE06_eV": 0.51}]}}, "states": [{"method": "HSE06", "charge": 6, "stable_for_fermi_levels_eV": [0.0, 0.3], "net_spin_μB": 0, "structure": "One N lies between the sites, with 3 O at 1.39 to 1.40 Å, 2 Hf at 2.62 to 2.65 Å and 1 Ta at 2.68 Å. One Ta lies 0.34 Å from a 7-fold site of Hf, with 7 O at 1.95 to 2.18 Å and 1 N at 2.68 Å. A 3-fold site of O is empty, 2.65 Å from the N and 3.97 Å from the Ta. Those two atoms are 2.68 Å apart.", "energy_eV": {"HSE06": 5968.765}, "of_which_Kumagai_Oba_correction_eV": 2.881, "nearest_atoms": ["N -0.99 -0.48 -0.45", "Ta 1.46 -0.08 -1.48", "O -0.42 -1.18 -1.51", "O -0.22 0.69 -0.37", "O -0.76 -1.25 0.70", "O 2.78 1.03 -2.38", "O 2.19 -1.53 -2.59", "O 0.41 0.64 -3.01", "O 1.84 -1.47 -0.05", "O 2.21 1.02 0.08", "O 1.48 0.96 2.69", "Hf 0.29 -0.20 3.95", "Hf 0.83 2.28 1.19", "Hf -2.54 -0.53 1.70", "O -1.40 -1.18 3.27", "O -2.93 0.98 0.30", "Hf -1.90 -2.87 -0.99", "O -1.00 2.94 0.93", "O -3.34 -1.65 0.09", "O -0.93 1.33 4.48", "O -2.38 1.03 -2.33", "O 1.33 -1.66 2.62", "O -2.77 -1.64 -2.55"], "next_state_found": {"method": "HSE06", "higher_by_eV": {"HSE06": 0.25}, "net_spin_μB": 0, "structure": "One O lies between the sites, with 1 N at 1.24 Å, 4 O at 2.12 to 2.75 Å and 3 Hf at 2.31 to 2.87 Å. One N lies between the sites, with 2 O at 1.24 to 1.26 Å and 3 Hf at 2.56 to 2.76 Å. One Ta lies 0.31 Å from a 7-fold site of Hf, with 7 O at 1.91 to 2.39 Å. A 3-fold site of O is empty, 2.04 Å from the O, 1.17 Å from the N and 3.99 Å from the Ta. A 3-fold site of O is empty, 1.02 Å from the O, 2.23 Å from the N and 3.86 Å from the Ta. The two empty sites are 2.83 Å apart. Of the host's other atoms, these have drawn apart: Hf–O from 2.14 to 3.09 Å."}}, {"method": "HSE06", "charge": 5, "stable_for_fermi_levels_eV": [0.3, 0.9], "net_spin_μB": 1, "structure": "One O lies between the sites, with 1 N at 1.33 Å, 6 O at 2.22 to 2.84 Å and 2 Hf at 2.25 to 2.29 Å. One Ta lies on a 7-fold site of Hf, with 6 O at 1.91 to 2.21 Å and 1 N at 2.48 Å. One N lies between the sites, with 2 O at 1.33 to 1.34 Å, 2 Hf at 2.39 to 2.73 Å and 1 Ta at 2.48 Å. A 3-fold site of O is empty, 1.90 Å from the O, 2.24 Å from the Ta and 1.01 Å from the N. A 3-fold site of O is empty, 1.05 Å from the O, 3.84 Å from the Ta and 2.36 Å from the N. The two empty sites are 2.79 Å apart. Its largest moments, in μB, are 0.53 on N, 0.17 on O and 0.17 on O.", "energy_eV": {"HSE06": 5969.062}, "of_which_Kumagai_Oba_correction_eV": 1.903, "nearest_atoms": ["O -0.26 -0.69 -0.75", "Ta 1.25 1.46 1.14", "N -0.13 -0.52 0.57", "O 0.02 -1.68 1.23", "O -0.11 2.62 1.79", "O 2.60 2.49 0.19", "O 1.69 0.03 2.47", "O 0.33 1.88 -0.65", "O 2.22 2.43 2.69", "O 2.21 -0.12 -0.07", "Hf 1.66 -1.70 -1.49", "Hf -1.51 1.15 -1.09", "O -2.29 -0.10 -2.64", "Hf -2.14 -1.25 1.64", "Hf -1.02 -1.31 -3.82", "O -2.84 -0.09 0.00", "O 0.73 -2.19 -3.29", "O -1.06 -0.49 3.24", "O 0.45 -3.27 -0.89", "O 0.17 0.27 -4.32", "O -1.99 -2.75 -2.49", "O -2.44 2.51 0.11", "O 2.57 -0.12 -2.68"], "next_state_found": {"method": "HSE06", "higher_by_eV": {"HSE06": 0.09}, "net_spin_μB": 1, "structure": "One N lies between the sites, with 2 O at 1.33 to 1.35 Å, 2 Hf at 2.32 to 2.75 Å and 1 Ta at 2.75 Å. One Ta lies on a 7-fold site of Hf, with 7 O at 1.97 to 2.21 Å and 1 N at 2.75 Å. A 3-fold site of O is empty, 2.08 Å from the N and 3.78 Å from the Ta. Those two atoms are 2.75 Å apart. Of the host's other atoms, these have drawn apart: Hf–O from 2.14 to 2.87 Å. Its largest moments, in μB, are 0.60 on N, 0.17 on O and 0.13 on O."}}, {"method": "HSE06", "charge": 4, "stable_for_fermi_levels_eV": null, "net_spin_μB": 0, "structure": "One N lies 0.95 Å from a 3-fold site of O, with 2 O at 1.44 to 1.45 Å, 2 Hf at 2.11 to 2.83 Å and 1 Ta at 2.32 Å. One Ta lies on a 7-fold site of Hf, with 6 O at 1.93 to 2.15 Å and 1 N at 2.32 Å. Those two atoms are 2.32 Å apart. Of the host's other atoms, these have drawn apart: Hf–O from 2.04 to 2.73 Å.", "energy_eV": {"HSE06": 5970.032}, "of_which_Kumagai_Oba_correction_eV": 1.19}, {"method": "HSE06", "charge": 3, "stable_for_fermi_levels_eV": [0.9, 1.41], "net_spin_μB": 1, "structure": "One N lies 0.80 Å from a 3-fold site of O, with 1 O at 1.37 Å, 1 Hf at 2.17 Å and 1 Ta at 2.18 Å. One Ta lies on a 7-fold site of Hf, with 6 O at 1.95 to 2.17 Å and 1 N at 2.18 Å. Those two atoms are 2.18 Å apart. Its largest moments, in μB, are 0.76 on N and 0.13 on O.", "energy_eV": {"HSE06": 5970.858}, "of_which_Kumagai_Oba_correction_eV": 0.632, "nearest_atoms": ["N -0.89 -0.60 0.21", "Ta 0.89 0.60 -0.21", "O -1.07 -0.95 1.52", "O -0.37 1.96 0.40", "O 2.29 1.63 -1.24", "O 1.47 -0.87 1.06", "O -0.02 1.05 -1.98", "O 1.89 1.56 1.30", "Hf -2.29 -2.25 0.09", "O 1.76 -0.95 -1.45", "O -0.48 -3.15 0.43", "O -3.13 -1.05 -1.50", "O -3.65 -0.98 1.15"], "next_state_found": {"method": "HSE06", "higher_by_eV": {"HSE06": 0.04}, "net_spin_μB": 1, "structure": "One Ta lies on a 7-fold site of Hf, with 6 O at 1.94 to 2.26 Å and 1 N at 2.08 Å. One N lies 0.91 Å from a 3-fold site of O, with 1 O at 1.37 Å, 1 Ta at 2.08 Å and 1 Hf at 2.31 Å. Those two atoms are 2.08 Å apart. Its largest moments, in μB, are 0.76 on N and 0.12 on O."}}, {"method": "HSE06", "charge": 2, "stable_for_fermi_levels_eV": null, "net_spin_μB": 0, "structure": "One N lies 0.47 Å from a 3-fold site of O, with 1 O at 1.48 Å, 1 Ta at 2.07 Å and 2 Hf at 2.18 to 2.21 Å. One Ta lies on a 7-fold site of Hf, with 6 O at 1.92 to 2.22 Å and 1 N at 2.07 Å. Those two atoms are 2.07 Å apart. Of the host's other atoms, these have drawn together: O–Hf from 3.75 to 2.87 Å. Of the host's other atoms, these have drawn apart: Hf–O from 2.14 to 3.21 Å.", "energy_eV": {"HSE06": 5972.365}, "of_which_Kumagai_Oba_correction_eV": 0.232}, {"method": "HSE06", "charge": 1, "stable_for_fermi_levels_eV": null, "net_spin_μB": 1, "structure": "One N lies on a 3-fold site of O, with 1 Ta at 2.02 Å, 2 Hf at 2.16 to 2.22 Å and 6 O at 2.54 to 2.80 Å. One Ta lies on a 7-fold site of Hf, with 6 O at 1.93 to 2.17 Å and 1 N at 2.02 Å. Those two atoms are 2.02 Å apart. Its largest moments, in μB, are 0.83 on N.", "energy_eV": {"HSE06": 5973.849}, "of_which_Kumagai_Oba_correction_eV": 0.031}, {"method": "HSE06", "charge": 0, "stable_for_fermi_levels_eV": [1.41, 5.02], "net_spin_μB": 0, "structure": "One N lies on a 4-fold site of O, with 1 Ta at 1.97 Å, 3 Hf at 2.17 to 2.25 Å and 5 O at 2.55 to 2.81 Å. One Ta lies on a 7-fold site of Hf, with 1 N at 1.97 Å and 6 O at 1.98 to 2.22 Å. Those two atoms are 1.97 Å apart.", "energy_eV": {"HSE06": 5975.084}, "of_which_Kumagai_Oba_correction_eV": 0, "nearest_atoms": ["N -0.29 -0.68 -0.65", "Ta 0.29 0.68 0.65", "O 1.46 2.13 0.00", "O 1.97 -0.34 0.97", "O -1.20 1.78 1.62", "O 1.03 1.34 2.57", "Hf -1.87 -1.85 0.27", "O -0.73 -0.79 1.93", "O -0.81 1.80 -0.92", "Hf -1.45 0.27 -2.31", "Hf 0.73 -2.27 -1.88", "O -2.65 -1.22 -1.61", "O 0.10 -0.84 -3.33", "O -0.82 -3.44 -0.92", "O 1.50 -2.97 0.00", "O 2.48 -1.23 -1.62"], "next_state_found": {"method": "HSE06", "higher_by_eV": {"HSE06": 0.08}, "net_spin_μB": 0, "structure": "One N lies on a 4-fold site of O, with 1 Ta at 2.05 Å, 3 Hf at 2.14 to 2.21 Å and 4 O at 2.49 to 2.73 Å. One Ta lies on a 7-fold site of Hf, with 6 O at 1.97 to 2.22 Å and 1 N at 2.05 Å. Those two atoms are 2.05 Å apart."}}, {"method": "HSE06", "charge": -1, "stable_for_fermi_levels_eV": [5.02, 5.52], "net_spin_μB": 1, "structure": "One Ta lies on a 7-fold site of Hf, with 6 O at 2.05 to 2.24 Å and 1 N at 2.12 Å. One N lies on a 4-fold site of O, with 3 Hf at 2.11 to 2.16 Å, 1 Ta at 2.12 Å and 4 O at 2.53 to 2.72 Å. Those two atoms are 2.12 Å apart. Its largest moments, in μB, are 0.64 on Ta.", "energy_eV": {"HSE06": 5980.109}, "of_which_Kumagai_Oba_correction_eV": 0.152, "nearest_atoms": ["Ta -0.52 0.48 -0.79", "N 0.52 -0.48 0.79", "O -1.81 -0.94 -0.08", "O -1.28 -0.12 -2.63", "O -2.28 1.59 -1.05", "Hf 1.19 0.93 2.20", "Hf -0.98 -1.60 1.79", "O 0.05 2.04 0.60", "Hf 1.58 -2.00 -0.34", "O 1.06 -0.58 -1.85", "O 0.50 2.06 -1.99", "O 0.12 -0.59 3.47", "O 0.06 -3.21 0.62"], "next_state_found": {"method": "HSE06", "higher_by_eV": {"HSE06": 0.33}, "net_spin_μB": 1, "structure": "One N lies on a 3-fold site of O, with 1 Ta at 1.94 Å, 2 Hf at 2.03 to 2.05 Å and 2 O at 2.58 Å. One Ta lies on a 7-fold site of Hf, with 1 N at 1.94 Å and 6 O at 2.04 to 2.30 Å. Those two atoms are 1.94 Å apart. Its largest moments, in μB, are 0.64 on Ta."}}, {"method": "HSE06", "charge": -2, "stable_for_fermi_levels_eV": [5.52, 5.69], "net_spin_μB": 2, "structure": "One Ta lies on a 7-fold site of Hf, with 6 O at 2.12 to 2.24 Å and 1 N at 2.21 Å. One N lies on a 4-fold site of O, with 3 Hf at 2.08 to 2.11 Å, 1 Ta at 2.21 Å and 2 O at 2.61 to 2.69 Å. Those two atoms are 2.21 Å apart. Its largest moments, in μB, are 1.18 on Ta.", "energy_eV": {"HSE06": 5985.626}, "of_which_Kumagai_Oba_correction_eV": 0.49, "nearest_atoms": ["Ta -0.54 0.52 -0.81", "N 0.54 -0.52 0.81", "Hf 1.12 0.94 2.18", "Hf 1.52 -1.96 -0.36", "Hf -1.03 -1.56 1.75", "O -1.87 -0.96 -0.09", "O -2.33 1.64 -1.08", "O -1.35 -0.14 -2.68", "O -0.02 2.11 0.63", "O 1.05 -0.58 -1.90", "O 0.46 2.11 -2.03", "O 0.06 -0.56 3.47", "O 0.01 -3.21 0.60", "O 2.89 -0.11 2.52", "O 2.36 -2.73 1.50", "O 3.34 -0.98 -0.12"], "next_state_found": {"method": "HSE06", "higher_by_eV": {"HSE06": 0.23}, "net_spin_μB": 0, "structure": "One N lies on a 4-fold site of O, with 3 Hf at 2.09 to 2.13 Å, 1 Ta at 2.12 Å and 3 O at 2.56 to 2.70 Å. One Ta lies on a 7-fold site of Hf, with 6 O at 2.04 to 2.29 Å and 1 N at 2.12 Å. Those two atoms are 2.12 Å apart."}}, {"method": "HSE06", "charge": -3, "stable_for_fermi_levels_eV": null, "net_spin_μB": 1, "structure": "One N lies on a 4-fold site of O, with 3 Hf at 2.06 to 2.14 Å, 1 Ta at 2.16 Å and 2 O at 2.63 to 2.64 Å. One Ta lies on a 7-fold site of Hf, with 6 O at 2.09 to 2.29 Å and 1 N at 2.16 Å. Those two atoms are 2.16 Å apart. Its largest moments, in μB, are 0.72 on Ta.", "energy_eV": {"HSE06": 5991.66}, "of_which_Kumagai_Oba_correction_eV": 0.969}, {"method": "HSE06", "charge": -4, "stable_for_fermi_levels_eV": null, "net_spin_μB": 0, "structure": "One N lies on a 4-fold site of O, with 3 Hf at 2.08 to 2.16 Å, 1 Ta at 2.10 Å and 2 O at 2.63 to 2.65 Å. One Ta lies 0.52 Å from a 7-fold site of Hf, with 6 O at 2.01 to 2.74 Å, 1 N at 2.10 Å and 1 Hf at 2.72 Å. Those two atoms are 2.10 Å apart.", "energy_eV": {"HSE06": 5997.617}, "of_which_Kumagai_Oba_correction_eV": 1.635}], "search": {"charges_tried": [-6, -5, -4, -3, -2, -1, 0, 1, 2, 3, 4, 5, 6, 7, 8], "r2SCAN_relaxations_in_the_small_cell": 933, "r2SCAN_relaxations_in_the_main_cell": 109, "HSE06_relaxations": 48}, "host_crystal": {"lattice": "relaxed in r²SCAN", "primitive_cell_Å": ["5.1140 0.0000 -0.0063", "0.0000 5.1815 0.0000", "-0.8642 0.0000 5.2243"], "atoms_Å": ["Hf 0.8923 0.2168 1.5230", "Hf 3.3574 4.9648 3.6950", "Hf 3.7896 2.8075 1.0828", "Hf 0.4602 2.3740 4.1351", "O -0.1845 3.8465 2.7241", "O 4.4343 1.3350 2.4938", "O 4.0022 1.2557 5.1060", "O 0.2476 3.9258 0.1120", "O 1.6318 0.8613 3.4243", "O 2.6180 4.3202 1.7937", "O 2.1859 3.4521 4.4058", "O 2.0639 1.7294 0.8121"], "static_permittivity_in_r2SCAN_xx_yy_zz": [19.8, 18.3, 15.0], "supercells": {"small": {"atoms": 96, "nearest_image_Å": 10.6}, "main": {"atoms": 144, "nearest_image_Å": 12.4, "matrix": [[-1, 2, -1], [1, 2, 1], [2, -1, -1]], "k_point": [0.23, -0.23, -0.208]}, "large": {"atoms": 288, "nearest_image_Å": 15.9}}}, "notes_on_the_results": {"notes_with_values_in_HSE06_unless_they_name_another_method": ["N_O–Ta_Hf(+6) has rearranged so that its parts' sites are 3.75 Å apart, against 2.04 Å for the nearest such sites, so its binding and levels aren't those of a plain pair on nearest sites. One on neighbouring sites was 0.00 eV higher.", "N_O–Ta_Hf(+6) has a charge correction of 2.9 eV, so its energy is less sure.", "N_O–Ta_Hf(+6) fits a point charge poorly, so its correction may be off by 0.2 eV, by a rough estimate.", "N_O–Ta_Hf(+5) has more of the host's atoms off their sites than at 0, so its further carriers may be held by the rearranged host as much as by the defect.", "N_O(+6) has more of the host's atoms off their sites than at -1, so its further carriers may be held by the rearranged host as much as by the defect.", "N_O(+6) has a charge correction of 3.3 eV, so its energy is less sure.", "N_O(+6) fits a point charge poorly, so its correction may be off by 0.2 eV, by a rough estimate.", "N_O(+5) fits a point charge poorly, so its correction may be off by 0.2 eV, by a rough estimate.", "In HSE06 the host traps a hole by itself, 0.10 eV from the band's edge, so a further one that a defect holds no more than 0.05 eV deeper isn't counted."]}, "run_times": ["search of many r²SCAN relaxations, four at a time, in the small cell, 18 runs (96 atoms): 1,747 to 6,220 s each on 16 vCPUs (AMD EPYC).", "r²SCAN relaxation, in the main cell, 118 runs: 79 to 878 s each on 8 vCPUs (AMD EPYC, Intel Xeon).", "HSE06 band edges, in the primitive cell (12 atoms): 17 s on 32 vCPUs (AMD EPYC).", "r²SCAN band edges, in the primitive cell, 2 runs (12 atoms): 8 to 42 s each on 32 vCPUs (AMD EPYC).", "HSE06 relaxation, in the main cell, 49 runs: 7 to 39 s each on one H100.", "r²SCAN relaxation, in the large cell: 94 s on 32 vCPUs (AMD EPYC).", "r²SCAN relaxation, in the large cell, 7 runs: 8 to 15 s each on one H100.", "PBE0 relaxation, in the main cell, 8 runs: 7 to 18 s each on one H100.", "PBE0 band edges, in the primitive cell (12 atoms): 15 s on 32 vCPUs (AMD EPYC)."]}